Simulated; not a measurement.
{"formula": "Cd2OS", "space_group": "I-42d", "property": "Seebeck coefficient against doping and temperature", "of": {"carriers": "electrons"}, "method": {"name": "Boltzmann equation at a constant relaxation time, on HSE06's bands with spin–orbit coupling, as our own script fitted them to its levels and r²SCAN's", "program": "The DFT code and BoltzTraP2 26.3.1", "known_error": "In our tests on 16 doped crystals with gaps under 1 eV in r²SCAN, it missed 66 measured coefficients by 20 μV/K in the median, and nine in ten by under 70."}, "notes": ["BoltzTraP2 interpolated the bands from 115 k-points that symmetry leaves distinct, and misses further points near the edges by about 1 meV.", "Each mass is that of one parabolic band with as many electrons and the same conductivity or Seebeck coefficient.", "The values without an axis are for grains of all orientations side by side.", "While one sign of carrier conducts, the coefficient depends on how the relaxation time changes with energy, and not on its length. The second set of values has scattering in proportion to the density of states, which in doped crystals missed measurements by more, nearly always falling short, and sometimes had the wrong sign.", "The highest power factor is sought among the dopings of 10¹⁷ to 10²¹ per cm³ that give the coefficient the carriers' own sign, and leave the Fermi level within 0.5 eV of the gap.", "Doping only moves the Fermi level in the static crystal's bands, which is crude at 10²¹ per cm³. Phonon drag and polarons are left out, and whether the crystal can be so doped or so heated isn't calculated.", "The remaining notes are on the crystal's structure and ground state.", "The gap of an oxide of Zn, Cd, In or tetravalent Sn in r²SCAN is often half the real one."], "caution": "Some of these results are doubtful; see the notes after them.", "values": {"net_doping_per_cm3": [1e+18, 1e+19, 1e+20, 1e+21], "seebeck_coefficient_microvolt_per_K": {"300 K": [-257, -96, -26, null], "600 K": [-348, -166, -52, null], "900 K": [-404, -215, -77, null]}, "seebeck_coefficient_with_scattering_by_density_of_states_microvolt_per_K": {"300 K": [-207, -61, -9, null], "600 K": [-292, -116, -20, null], "900 K": [-345, -158, -33, null]}, "seebeck_coefficient_by_axis_microvolt_per_K": {"a": {"300 K": [-257, -97, -26, null], "600 K": [-348, -166, -53, null], "900 K": [-405, -216, -78, null]}, "c": {"300 K": [-256, -96, -26, null], "600 K": [-347, -165, -51, null], "900 K": [-403, -214, -76, null]}}, "conductivity_over_relaxation_time_1e18_per_ohm_m_s": {"300 K": [0.17, 1.6, 12, null], "600 K": [0.16, 1.5, 12, null], "900 K": [0.15, 1.4, 12, null]}, "conductivity_over_relaxation_time_by_axis_1e18_per_ohm_m_s": {"a": {"300 K": [0.17, 1.6, 12, null], "600 K": [0.16, 1.5, 12, null], "900 K": [0.15, 1.4, 12, null]}, "c": {"300 K": [0.18, 1.7, 12, null], "600 K": [0.16, 1.6, 12, null], "900 K": [0.15, 1.5, 12, null]}}, "undoped_seebeck_coefficient_microvolt_per_K": {"900 K": -610}, "undoped_seebeck_coefficient_with_scattering_by_density_of_states_microvolt_per_K": {"900 K": -721}, "undoped_seebeck_coefficient_by_axis_microvolt_per_K": {"a": {"900 K": -631}, "c": {"900 K": -570}}, "undoped_conductivity_over_relaxation_time_1e18_per_ohm_m_s": {"900 K": 0.002}, "undoped_conductivity_over_relaxation_time_by_axis_1e18_per_ohm_m_s": {"a": {"900 K": 0.0019}, "c": {"900 K": 0.002}}, "undoped_carriers_of_each_sign_per_cm3": {"900 K": 1.2e+16}, "fermi_level_above_the_conduction_band_bottom_eV": {"300 K": [-0.01, 0.1, 0.41, null], "600 K": [-0.08, 0.07, 0.4, null], "900 K": [-0.17, 0.03, 0.39, null]}, "conductivity_mass_in_electron_masses": {"300 K": [0.16, 0.18, 0.23, null], "600 K": [0.18, 0.18, 0.24, null], "900 K": [0.19, 0.2, 0.24, null]}, "seebeck_mass_in_electron_masses": {"300 K": [0.15, 0.16, 0.19, null], "600 K": [0.16, 0.16, 0.19, null], "900 K": [0.17, 0.17, 0.19, null]}, "highest_power_factor_over_relaxation_time_1e10_W_per_m_K2_s": {"300 K": 1.6, "600 K": 4.3, "900 K": 7.8}, "doping_at_that_power_factor_per_cm3": {"300 K": 5e+18, "600 K": 2e+19, "900 K": 3e+19}, "seebeck_coefficient_at_that_power_factor_microvolt_per_K": {"300 K": -134, "600 K": -133, "900 K": -133}, "gap_of_these_bands_eV": 1.33}, "structure": {"cell": {"a": 5.477, "c": 10.806}, "sites": [["Cd", "8d", 0.1973, 0.25, 0.125], ["O", "4a", 0, 0, 0], ["S", "4b", 0, 0, 0.5]], "relaxed_in": "r²SCAN", "starting_structure": "a calculated one from the Alexandria database"}, "ground_state": {"method": "r²SCAN", "program": "dft", "energy_above_hull_meV_per_atom": 72, "magnetic_order": "none"}, "notes_on_the_results": {"notes": ["The bands are r²SCAN's, corrected by a fit to HSE06's own levels at 38 k-points. Near the edges the fit misses a point that is left out of it by about 5 meV, on average.", "The bands have a gap of 1.33 eV, against a gap of 0.65 eV in r²SCAN with spin–orbit coupling.", "Within 0.3 eV of their bottom, the conduction bands have minima at Γ (one valley). Near the valence band's top the fit misses one of HSE06's own levels by 25 meV.", "The undoped values hang on the gap, and the coefficient above all on the assumption that electrons and holes have the same relaxation time. At 900 K they hold only for a perfect crystal, since a real one's defects can outnumber so few carriers. At 300 and 600 K the gap is too wide for the sums to give them.", "A null Seebeck coefficient at one doping is where the Fermi level would lie over 0.5 eV beyond the gap, which wasn't calculated."]}, "run_times": {"this_property": ["r²SCAN+SOC single point with band energies, 5 runs (8 atoms, 147 k-points): from 10 s (bands at 8 k-points) to 19 s (bands at 74 k-points) on 16 vCPUs (AMD EPYC), summing to 69 s.", "r²SCAN+SOC single point with band energies (8 atoms, 147 k-points, bands at 6 k-points): 22 s on 4 vCPUs (AMD EPYC).", "Gaussian-process model of a hybrid's correction to the bands, 3 runs: 2 s each on 4 vCPUs (AMD EPYC), summing to 6 s.", "HSE06+SOC single point with band energies, 2 runs (8 atoms, 3×3×3 k-mesh, light settings): 81 s (bands at 14 k-points) and 1.7 min (bands at 18 k-points) on 16 vCPUs (AMD EPYC).", "BoltzTraP2, band interpolation and Boltzmann transport (8 atoms, 12 bands, 115 irreducible k-points): 12 s on 4 vCPUs (AMD EPYC).", "BoltzTraP2, band interpolation and search for valleys (8 atoms, 12 bands, 115 irreducible k-points): 12 s on 4 vCPUs (AMD EPYC).", "Together these used 70 vCPU-minutes."]}}